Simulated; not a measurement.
{"formula": "HgGaAlS4", "space_group": "I-4", "property": "orbital make-up of the electronic states", "method": {"name": "r²SCAN, with Löwdin's projections of the states", "program": "our DFT code", "known_error": "In our tests on 61 crystals, our DFT code and VASP agreed within 0.05 eV on a centre and 1 point on a share nine times in ten, but another choice of orbitals often changes a share by 10 to 60% of itself, and typically moves a centre by 0.1 eV, or by 0.3 for an early metal's d and 0.7 for a metal's p."}, "notes": ["Our DFT code projects the states on free atoms' orbitals, made orthogonal by Löwdin's method, and our own script averages over energy, so counts and shares are approximate.", "A shell's centre is the mean energy of the middle 80% of its filled states, over all its element's atoms, and its marks are the means around their 10% and 90% points. Its count includes its share of the bonds, so a formally empty shell has one too.", "Energies are from the valence-band top, and states are counted down to −17 eV. A shell may have gaps between its marks, so its centre is a mean and needn't be a level. Weight in a distant band can pull a mark far out, and the centre too.", "The shares of the highest filled and the lowest empty state are means over any states that are degenerate with them. Those within 0.3 eV can differ, since a flatter band nearby can outweigh that state.", "These states are calculated without spin–orbit coupling, which would split Hg 5d.", "The remaining notes are on the crystal's structure and ground state.", "The gap in r²SCAN is typically 20 to 30% too narrow, by our tests."], "caution": "Some of these results are doubtful; see the notes after them.", "values": {"filled_shells": {"Hg 5d": {"electrons_per_atom": 9.9, "centre_eV": -5.84, "lower_mark_eV": -6.3, "upper_mark_eV": -4.0}, "Ga 4s": {"electrons_per_atom": 0.9, "centre_eV": -7.31, "lower_mark_eV": -13.0, "upper_mark_eV": -4.1}, "Ga 4p": {"electrons_per_atom": 1.7, "centre_eV": null, "lower_mark_eV": null, "upper_mark_eV": -1.5}, "Al 3p": {"electrons_per_atom": 1.6, "centre_eV": null, "lower_mark_eV": null, "upper_mark_eV": -1.4}, "S 3p": {"electrons_per_atom": 4.7, "centre_eV": -2.02, "lower_mark_eV": -5.3, "upper_mark_eV": -0.3}}, "shares_within_0.3_eV_of_the_valence_band_top_percent": {"S 3p": 91, "Hg 5d": 5, "Al 3p": 1, "Ga 4p": 1, "the rest": 3}, "shares_within_0.3_eV_of_the_conduction_band_bottom_percent": {"S 3p": 25, "Ga 4s": 3, "Al 3p": 1, "the rest": 70}, "shares_of_the_highest_filled_state_percent": {"S 3p": 91, "Hg 5d": 4, "Ga 4p": 1, "Al 3p": 1, "the rest": 3}, "shares_of_the_lowest_empty_state_percent": {"S 3p": 22, "Ga 4s": 4, "the rest": 74}}, "structure": {"cell": {"a": 5.582, "c": 10.266}, "sites": [["Hg", "2a", 0, 0, 0], ["Ga", "2c", 0, 0.5, 0.25], ["Al", "2b", 0, 0, 0.5], ["S", "8g", 0.2234, 0.2305, 0.3653]], "relaxed_in": "r²SCAN", "starting_structure": "a calculated one, made by putting other elements into a structure from the Materials Project or the Crystallography Open Database and relaxing it with the learned potential PET-OMat"}, "ground_state": {"method": "r²SCAN", "program": "our DFT code", "energy_above_hull_meV_per_atom": 2, "magnetic_order": "none"}, "notes_on_the_results": {"notes": ["Part of Ga 4p lies far down, among the s bands, which pull its lower mark down to −12.2 eV, and can pull its centre too, which comes out at −5.74 eV, so neither is given as a value.", "Part of Al 3p lies far down, among the s bands, which pull its lower mark down to −12.4 eV, and can pull its centre too, which comes out at −6.05 eV, so neither is given as a value.", "The rest of the states lies in shells that aren't named, such as most elements' outer s, or in no orbital, as between the atoms. At the conduction-band bottom it is so large that the named shells are a poor description. Most metals' empty p shells aren't projected on, so their neighbours' counts and shares take in part of that weight."]}, "run_times": {"this_property": ["Our DFT code, r²SCAN single point with density of states (7 atoms, 5×5×5 k-mesh, 12×12×12 k-mesh for the density of states): 29 s on 16 vCPUs (Intel Xeon)."]}}